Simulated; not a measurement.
{"series": "Ions by the loss of Br from POₙBr, in the gas", "what_changes": "the number of O ligands, n", "about": "These values are gathered from the members' own records, and the series may have further members that aren't given here. A pair of members is compared in the methods that have both. The methods disagree on it if two put it in opposite orders, each by more than any stated margin, and it's otherwise too close to tell if one is within that margin. Signs are counted likewise. A percentage is null where the mean size is within the margin. Agreement between methods doesn't show that they're right.", "quantities": [{"quantity": "the threshold at 0 K of dissociative attachment, with the electron on what is lost, in eV", "methods_and_checks": ["A threshold is the least energy that an electron has to bring for the parts at rest, with no barrier or resonance calculated, and a negative one means that the step gives out energy. Single points in PySCF, in a triple-zeta basis with diffuse functions (quadruple zeta for CCSD(T)), on ωB97X-D3(BJ) structures, with a shared spin–orbit shift and, unless the value is vertical, zero-point energy. A member may never have been made. Each ion has the lowest form that any start reached. Other isomers weren't searched for, and may lie lower. Thresholds of attachment aren't checked against measurements."], "members": [{"member": "e⁻ + PBr → P + Br⁻", "ωB97M-V": -0.48, "PBE0-D3(BJ)": -0.36, "r²SCAN-D4": -0.38, "B2GP-PLYP-D3(BJ)": -0.53, "CCSD(T)": -0.66}, {"member": "e⁻ + POBr → PO + Br⁻", "ωB97M-V": -0.18, "PBE0-D3(BJ)": -0.1, "r²SCAN-D4": -0.1, "B2GP-PLYP-D3(BJ)": -0.22, "CCSD(T)": -0.25}, {"member": "e⁻ + PO2Br → PO2 + Br⁻", "ωB97M-V": -0.47, "PBE0-D3(BJ)": -0.4, "r²SCAN-D4": -0.49, "B2GP-PLYP-D3(BJ)": -0.49, "CCSD(T)": -0.48}], "agreement": {"margin": 0.05, "all methods": {"on_each_member's_sign": {"agree": 3, "disagree": 0}, "on_each_pair's_order": {"agree": 2, "disagree": 1}}, "PBE0-D3(BJ) against ωB97M-V": {"on_each_member's_sign": {"agree": 3, "disagree": 0}, "on_each_pair's_order": {"agree": 2, "disagree": 0, "too_close_to_tell": 1}, "mean_difference": 0.09, "mean_absolute_difference_as_percent_of_the_mean_size": 23.9, "mean_absolute_difference_in_changes_between_members_as_percent_of_their_mean_size": 16.7}, "r²SCAN-D4 against ωB97M-V": {"on_each_member's_sign": {"agree": 3, "disagree": 0}, "on_each_pair's_order": {"agree": 2, "disagree": 0, "too_close_to_tell": 1}, "mean_difference": 0.0533, "mean_absolute_difference_as_percent_of_the_mean_size": 17.7, "mean_absolute_difference_in_changes_between_members_as_percent_of_their_mean_size": 40.0}, "B2GP-PLYP-D3(BJ) against ωB97M-V": {"on_each_member's_sign": {"agree": 3, "disagree": 0}, "on_each_pair's_order": {"agree": 2, "disagree": 0, "too_close_to_tell": 1}, "mean_difference": -0.0367, "mean_absolute_difference_as_percent_of_the_mean_size": 9.7, "mean_absolute_difference_in_changes_between_members_as_percent_of_their_mean_size": 10.0}, "CCSD(T) against ωB97M-V": {"on_each_member's_sign": {"agree": 3, "disagree": 0}, "on_each_pair's_order": {"agree": 2, "disagree": 0, "too_close_to_tell": 1}, "mean_difference": -0.0867, "mean_absolute_difference_as_percent_of_the_mean_size": 23.0, "mean_absolute_difference_in_changes_between_members_as_percent_of_their_mean_size": 56.7}}}, {"quantity": "the threshold at 0 K of dissociative ionisation, in eV", "methods_and_checks": ["A threshold is the least energy that an electron has to bring for the parts at rest, with no barrier or resonance calculated, and a negative one means that the step gives out energy. Single points in PySCF, in a triple-zeta basis with diffuse functions (quadruple zeta for CCSD(T)), on ωB97X-D3(BJ) structures, with a shared spin–orbit shift and, unless the value is vertical, zero-point energy. A member may never have been made. Each ion has the lowest form that any start reached. Other isomers weren't searched for, and may lie lower. The check that follows covers only the members that are marked as within it. On 16 measured thresholds of dissociative ionisation (of halomethanes, three hydrides and three carbonyls), ωB97M-V is off by a mean of 0.25 eV (2.1%), which passes the limit of 3% that was set beforehand, as do its trends."], "members": [{"member": "e⁻ + PBr → P⁺ + Br + 2 e⁻", "ωB97M-V": 13.0, "PBE0-D3(BJ)": 13.42, "r²SCAN-D4": 13.56, "B2GP-PLYP-D3(BJ)": 13.04, "CCSD(T)": 13.09}, {"member": "e⁻ + POBr → PO⁺ + Br + 2 e⁻", "ωB97M-V": 11.35, "PBE0-D3(BJ)": 11.76, "r²SCAN-D4": 11.84, "B2GP-PLYP-D3(BJ)": 11.39, "CCSD(T)": 11.36}, {"member": "e⁻ + PO2Br → PO2⁺ + Br + 2 e⁻", "ωB97M-V": 13.57, "PBE0-D3(BJ)": 13.78, "r²SCAN-D4": 13.71, "B2GP-PLYP-D3(BJ)": 13.48, "CCSD(T)": 13.47}], "agreement": {"margin": 0.05, "all methods": {"on_each_member's_sign": {"agree": 3, "disagree": 0}, "on_each_pair's_order": {"agree": 3, "disagree": 0}}, "PBE0-D3(BJ) against ωB97M-V": {"on_each_member's_sign": {"agree": 3, "disagree": 0}, "on_each_pair's_order": {"agree": 3, "disagree": 0}, "mean_difference": 0.347, "mean_absolute_difference_as_percent_of_the_mean_size": 2.7, "mean_absolute_difference_in_changes_between_members_as_percent_of_their_mean_size": 9.5}, "r²SCAN-D4 against ωB97M-V": {"on_each_member's_sign": {"agree": 3, "disagree": 0}, "on_each_pair's_order": {"agree": 3, "disagree": 0}, "mean_difference": 0.397, "mean_absolute_difference_as_percent_of_the_mean_size": 3.1, "mean_absolute_difference_in_changes_between_members_as_percent_of_their_mean_size": 18.9}, "B2GP-PLYP-D3(BJ) against ωB97M-V": {"on_each_member's_sign": {"agree": 3, "disagree": 0}, "on_each_pair's_order": {"agree": 3, "disagree": 0}, "mean_difference": -0.00333, "mean_absolute_difference_as_percent_of_the_mean_size": 0.4, "mean_absolute_difference_in_changes_between_members_as_percent_of_their_mean_size": 5.9}, "CCSD(T) against ωB97M-V": {"on_each_member's_sign": {"agree": 3, "disagree": 0}, "on_each_pair's_order": {"agree": 3, "disagree": 0}, "mean_difference": 0.0, "mean_absolute_difference_as_percent_of_the_mean_size": 0.5, "mean_absolute_difference_in_changes_between_members_as_percent_of_their_mean_size": 8.6}}}, {"quantity": "the threshold at 0 K of dissociative attachment, with the electron on what remains, in eV", "methods_and_checks": ["A threshold is the least energy that an electron has to bring for the parts at rest, with no barrier or resonance calculated, and a negative one means that the step gives out energy. Single points in PySCF, in a triple-zeta basis with diffuse functions (quadruple zeta for CCSD(T)), on ωB97X-D3(BJ) structures, with a shared spin–orbit shift and, unless the value is vertical, zero-point energy. A member may never have been made. Each ion has the lowest form that any start reached. Other isomers weren't searched for, and may lie lower. Thresholds of attachment aren't checked against measurements."], "members": [{"member": "e⁻ + PBr → P⁻ + Br", "ωB97M-V": 1.97, "PBE0-D3(BJ)": 2.14, "r²SCAN-D4": 2.18, "B2GP-PLYP-D3(BJ)": 2.04, "CCSD(T)": 1.92}, {"member": "e⁻ + POBr → PO⁻ + Br", "ωB97M-V": 2.01, "PBE0-D3(BJ)": 1.92, "r²SCAN-D4": 1.92, "B2GP-PLYP-D3(BJ)": 1.95, "CCSD(T)": 1.95}, {"member": "e⁻ + PO2Br → PO2⁻ + Br", "ωB97M-V": -0.66, "PBE0-D3(BJ)": -0.37, "r²SCAN-D4": -0.27, "B2GP-PLYP-D3(BJ)": -0.56, "CCSD(T)": -0.62}], "agreement": {"margin": 0.05, "all methods": {"on_each_member's_sign": {"agree": 3, "disagree": 0}, "on_each_pair's_order": {"agree": 2, "disagree": 0, "too_close_to_tell": 1}}, "PBE0-D3(BJ) against ωB97M-V": {"on_each_member's_sign": {"agree": 3, "disagree": 0}, "on_each_pair's_order": {"agree": 2, "disagree": 0, "too_close_to_tell": 1}, "mean_difference": 0.123, "mean_absolute_difference_as_percent_of_the_mean_size": 11.9, "mean_absolute_difference_in_changes_between_members_as_percent_of_their_mean_size": 14.2}, "r²SCAN-D4 against ωB97M-V": {"on_each_member's_sign": {"agree": 3, "disagree": 0}, "on_each_pair's_order": {"agree": 2, "disagree": 0, "too_close_to_tell": 1}, "mean_difference": 0.17, "mean_absolute_difference_as_percent_of_the_mean_size": 14.9, "mean_absolute_difference_in_changes_between_members_as_percent_of_their_mean_size": 18.0}, "B2GP-PLYP-D3(BJ) against ωB97M-V": {"on_each_member's_sign": {"agree": 3, "disagree": 0}, "on_each_pair's_order": {"agree": 2, "disagree": 0, "too_close_to_tell": 1}, "mean_difference": 0.0367, "mean_absolute_difference_as_percent_of_the_mean_size": 5.0, "mean_absolute_difference_in_changes_between_members_as_percent_of_their_mean_size": 6.0}, "CCSD(T) against ωB97M-V": {"on_each_member's_sign": {"agree": 3, "disagree": 0}, "on_each_pair's_order": {"agree": 2, "disagree": 0, "too_close_to_tell": 1}, "mean_difference": -0.0233, "mean_absolute_difference_as_percent_of_the_mean_size": 3.2, "mean_absolute_difference_in_changes_between_members_as_percent_of_their_mean_size": 3.7}}}]}